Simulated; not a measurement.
{"formula": "CaRhIrAl2", "space_group": "P4/nmm", "property": "electric field gradients and quadrupole couplings", "method": {"name": "r²SCAN", "program": "dft", "known_error": "These runs use's own PAW data, which differ from the ground state's."}, "notes": ["The gradients are for atoms at rest. Vzz is the tensor's principal value of largest size. A coupling is the size of eQVzz/h, for the isotope's tabulated quadrupole moment Q (Stone, IAEA, INDC(NDS)-0833, 2021). A site's number counts its element's sites in the structure's order.", "Spin–orbit coupling is left out, which can move the gradients at and beside Ir. In our tests it moved some heavy elements' by next to nothing, and Bi's in Bi₂Se₃ by over half.", "At Ca, Rh, Al1 and Al2, a coarser mesh of k-points may change the gradient by up to a quarter, or by 0.04 × 10²¹ V/m² where it is small."], "caution": "Some of these results are doubtful; see the notes after them.", "values": {"sites": {"Ca": {"Vzz_1e21_V_per_m2": 0.31, "asymmetry": 0.0, "isotope": "43Ca", "quadrupole_coupling_size_MHz": 0.301, "highest_NQR_line_MHz": 0.065}, "Rh": {"Vzz_1e21_V_per_m2": 10.5, "asymmetry": 0.0}, "Ir": {"Vzz_1e21_V_per_m2": -3.87, "asymmetry": 0.0, "Vzz_axis": "along c (towards a neighbouring Al)", "isotope": "191Ir", "quadrupole_coupling_size_MHz": 76.3, "highest_NQR_line_MHz": 38.2}, "Al1": {"Vzz_1e21_V_per_m2": -0.03}, "Al2": {"Vzz_1e21_V_per_m2": -0.93, "asymmetry": 0.0, "isotope": "27Al", "quadrupole_coupling_size_MHz": 3.28, "highest_NQR_line_MHz": 0.985}}}, "structure": {"origin_choice": 2, "cell": {"a": 4.243, "c": 9.991}, "sites": [["Ca", "2c", 0.25, 0.25, 0.2397], ["Rh", "2a", 0.75, 0.25, 0], ["Ir", "2c", 0.25, 0.25, 0.6319], ["Al", "2b", 0.75, 0.25, 0.5], ["Al", "2c", 0.25, 0.25, 0.8807]], "relaxed_in": "r²SCAN", "starting_structure": "a calculated one from the Open Quantum Materials Database"}, "ground_state": {"method": "r²SCAN", "program": "dft", "energy_above_hull_meV_per_atom": 61, "magnetic_order": "none"}, "notes_on_the_results": {"notes": ["At Ir, a coarser mesh of k-points changes the gradient by 7%.", "By Löwdin's projections in the DFT code, Ir's d orbitals hold 8.35 electrons, and dxy + dx²−y² − (dxz + dyz)/2 − dz² is +0.03, with z along the axis of Vzz. These counts move charge from anions to cations, so they compare only between sites with like neighbours, and to about 0.03 electron. A positive imbalance makes Vzz more positive, but uneven p orbitals, which aren't counted, often outweigh it.", "The gradient at Ir is less sure than the known error says.", "At Al1 the asymmetry comes out as 0.00, and 27Al's coupling and highest NQR line as 0.116 and 0.035 MHz. Only Vzz is given as a value, and it shows only that the gradient is near zero, since in a metal so small a one may be mostly the k-mesh's noise."]}, "run_times": {"this_property": ["r²SCAN single point with electric field gradients (10 atoms, 2,250 k-points): 38 s on 4 vCPUs (Intel Xeon).", "r²SCAN single point with electric field gradients on a coarser k-mesh as a check (10 atoms, 1,024 k-points): 62 s on 4 vCPUs (Intel Xeon).", "r²SCAN single point (10 atoms, 486 k-points): 15 s on 4 vCPUs (AMD EPYC).", "Together these used 7.7 vCPU-minutes."]}}